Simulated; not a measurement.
{"material": "amorphous Y₀.₆Ga₀.₄O₁.₅ on Ge", "family": "amorphous insulators on silicon, germanium and other cubic channels", "design": {"channel": "Ge", "host": "Y", "guest": "Ga", "share": 0.4, "nitrogen": 0}, "what": "one cell of amorphous Y₀.₆Ga₀.₄O₁.₅", "formula": "Ga17Y25O63", "method": "Quenched from the melt with the learned potential PET-MAD, which also gave the vibrations, and relaxed with its cell in r²SCAN (our DFT code). The gap with vibrations is from one snapshot, so its difference from the gap at rest is noisy. A gap is at Γ. It passes over one filled level for every 20 anions, and up to as many empty ones that are spread over fewer than ten atoms. The optical permittivity is from r²SCAN in VASP.", "check_against_measurements": {"summary": "This method failed its check, against internal photoemission from one group on 12 channels and photoemission from seven groups on silicon. Between channels, a change in the insulator's conduction edge over the channel's valence edge was 0.68 eV off (root mean square), where 0.5 was allowed and predicting no change gives 0.70. A change of insulator was 0.69 eV off for electrons, against 0.64, and 0.87 for holes, against 0.92. Without silica, both were about twice as far off as predicting no change. Against internal photoemission, the conduction edges of insulators other than silica lay 0.5 eV too low on silicon, on average, and 0.5 eV too high on germanium. Barriers for holes were 0.7 eV too high on average, and Al₂O₃'s and HfO₂'s on silicon 0.9 to 2.3 eV too high. Nine of the alloy channels weren't compared, SiGe among them. The channel's gap, which the barrier for electrons subtracts, is unchecked, as are the density, the permittivity and the bonds.", "properties": {}}, "caveats": ["By our own rule, a cell is partly crystallised if its cations' strongest Bragg peak is over half a perfect crystal's. Glassy ones have 0.15 to 0.4 of it, and some lie between.", "The hybrid's gaps of these glasses can miss those of real films by about 2 eV either way. Silica's is 9.9 eV against a measured 8.9 (Afanas'ev and Stesmans, 2000)."], "quench_ps": 13.8, "partly_crystallised": false, "density_g_cm3": 5.132, "optical_permittivity_zz": 3.723, "gap_ev": {"r2scan": 3.63, "hse06": 4.672, "dielectric_dependent_pbe0": 5.583, "dielectric_dependent_pbe0_with_vibrations": 5.316}, "cations": {"Ga": {"anions_around": 4.118, "median_bond_angstrom": 1.856}, "Y": {"anions_around": 6.76, "median_bond_angstrom": 2.311}}, "largest_force_left_ev_angstrom": 0.052, "structure_from_learned_potential": {"lattice_angstrom": [[11.271, 0.0, 0.0], [0.0, 11.271, 0.0], [0.0, 0.0, 11.271]], "sites_fractional": [["O", 0.909, 0.5209, 0.5697], ["O", 0.7553, 0.8937, 0.0225], ["O", 0.8705, 0.1688, 0.5898], ["O", 0.8831, 0.4387, 0.8234], ["O", 0.7539, 0.4849, 0.2837], ["O", 0.1168, 0.4221, 0.7856], ["Y", 0.7049, 0.8314, 0.8486], ["Y", 0.3626, 0.9397, 0.3552], ["Y", 0.1276, 0.0547, 0.8426], ["O", 0.8419, 0.752, 0.7395], ["Y", 0.587, 0.8971, 0.1291], ["O", 0.7621, 0.9552, 0.5505], ["O", 0.2687, 0.5747, 0.2509], ["Y", 0.2764, 0.31, 0.8645], ["Y", 0.4003, 0.8868, 0.8344], ["O", 0.435, 0.2476, 0.9911], ["Ga", 0.4989, 0.577, 0.8458], ["Y", 0.7611, 0.5842, 0.6596], ["O", 0.917, 0.6385, 0.115], ["O", 0.5642, 0.1147, 0.66], ["Ga", 0.7356, 0.4284, 0.8882], ["Ga", 0.7649, 0.5858, 0.1504], ["Y", 0.6948, 0.2549, 0.6125], ["O", 0.6942, 0.1565, 0.032], ["O", 0.1901, 0.667, 0.015], ["O", 0.403, 0.3203, 0.7047], ["Ga", 0.9886, 0.8026, 0.6979], ["O", 0.9139, 0.2699, 0.0464], ["O", 0.3631, 0.5038, 0.9061], ["O", 0.2217, 0.0621, 0.2476], ["Ga", 0.1227, 0.8022, 0.9549], ["O", 0.6641, 0.3068, 0.8067], ["O", 0.5117, 0.9733, 0.9697], ["O", 0.3062, 0.2768, 0.1976], ["Y", 0.2306, 0.5989, 0.7676], ["O", 0.5197, 0.6493, 0.3836], ["Ga", 0.0423, 0.4578, 0.6416], ["O", 0.0973, 0.7398, 0.8011], ["O", 0.4129, 0.7897, 0.2034], ["Ga", 0.4628, 0.4323, 0.6072], ["O", 0.0636, 0.7822, 0.548], ["O", 0.9783, 0.1772, 0.8508], ["O", 0.5249, 0.899, 0.4702], ["Y", 0.8331, 0.0801, 0.3816], ["Y", 0.3615, 0.1467, 0.6186], ["Ga", 0.6059, 0.9706, 0.596], ["Ga", 0.2177, 0.835, 0.5652], ["O", 0.3124, 0.763, 0.4457], ["O", 0.6678, 0.18, 0.4361], ["O", 0.4278, 0.1229, 0.4143], ["Y", 0.3421, 0.0717, 0.0563], ["O", 0.8708, 0.2556, 0.3026], ["Ga", 0.3019, 0.1913, 0.333], ["Y", 0.9215, 0.4285, 0.3843], ["O", 0.6813, 0.9845, 0.2848], ["O", 0.95, 0.0367, 0.1795], ["O", 0.19, 0.184, 0.7142], ["O", 0.1088, 0.3981, 0.0174], ["O", 0.0828, 0.3895, 0.2692], ["O", 0.1904, 0.1692, 0.9876], ["O", 0.7576, 0.0184, 0.8078], ["O", 0.4856, 0.7208, 0.929], ["Y", 0.0809, 0.2466, 0.1435], ["Ga", 0.5683, 0.1223, 0.3175], ["O", 0.6587, 0.5689, 0.8304], ["O", 0.3093, 0.7792, 0.69], ["O", 0.559, 0.8607, 0.7139], ["O", 0.481, 0.4873, 0.1615], ["Y", 0.7536, 0.2976, 0.1535], ["O", 0.0024, 0.9689, 0.6993], ["Ga", 0.0179, 0.7464, 0.3897], ["Y", 0.894, 0.832, 0.1459], ["O", 0.035, 0.591, 0.3526], ["Y", 0.0748, 0.165, 0.5591], ["O", 0.8763, 0.8181, 0.3498], ["O", 0.2452, 0.9159, 0.953], ["O", 0.4397, 0.5748, 0.6904], ["Y", 0.5719, 0.1478, 0.8769], ["Y", 0.5666, 0.4612, 0.351], ["O", 0.4005, 0.4416, 0.4573], ["O", 0.669, 0.7, 0.5509], ["Ga", 0.0748, 0.9887, 0.2788], ["O", 0.0444, 0.3499, 0.5185], ["Y", 0.3743, 0.6289, 0.073], ["O", 0.2576, 0.9883, 0.5332], ["O", 0.6959, 0.7299, 0.192], ["O", 0.6257, 0.4322, 0.5609], ["O", 0.5663, 0.2766, 0.2401], ["O", 0.3708, 0.0779, 0.8119], ["Y", 0.8615, 0.0775, 0.9822], ["Ga", 0.8514, 0.0287, 0.6734], ["Y", 0.4774, 0.7282, 0.5705], ["Ga", 0.4486, 0.3306, 0.1328], ["O", 0.1793, 0.5439, 0.5929], ["Ga", 0.3727, 0.6763, 0.3195], ["Y", 0.6904, 0.796, 0.3875], ["O", 0.7226, 0.4624, 0.0469], ["O", 0.2358, 0.2466, 0.4664], ["O", 0.0226, 0.0473, 0.4188], ["Y", 0.0906, 0.5523, 0.1515], ["Ga", 0.9927, 0.3416, 0.9016], ["O", 0.0997, 0.8285, 0.2677], ["Y", 0.2066, 0.4486, 0.4204], ["O", 0.999, 0.9034, 0.9777], ["O", 0.4648, 0.0362, 0.2077]]}, "structure_after_r2scan": {"lattice_angstrom": [[11.484, -0.236, -0.137], [-0.236, 11.153, -0.125], [-0.137, -0.125, 11.162]], "sites_fractional": [["O", 0.903, 0.5072, 0.5709], ["O", 0.7531, 0.895, 0.0176], ["O", 0.8754, 0.1708, 0.5904], ["O", 0.878, 0.4443, 0.827], ["O", 0.7532, 0.4884, 0.29], ["O", 0.1102, 0.4206, 0.7808], ["Y", 0.7124, 0.8238, 0.84], ["Y", 0.3672, 0.9336, 0.3568], ["Y", 0.1213, 0.0492, 0.8477], ["O", 0.8496, 0.7495, 0.734], ["Y", 0.5864, 0.8969, 0.126], ["O", 0.7578, 0.9554, 0.5482], ["O", 0.2651, 0.571, 0.2477], ["Y", 0.2725, 0.3091, 0.8651], ["Y", 0.4017, 0.8865, 0.8375], ["O", 0.4313, 0.2514, 0.9945], ["Ga", 0.5022, 0.5806, 0.85], ["Y", 0.7613, 0.5794, 0.6584], ["O", 0.9124, 0.6379, 0.1157], ["O", 0.5671, 0.1184, 0.6633], ["Ga", 0.7345, 0.4392, 0.8923], ["Ga", 0.7617, 0.5889, 0.1568], ["Y", 0.7025, 0.2567, 0.6191], ["O", 0.6907, 0.1547, 0.0286], ["O", 0.1889, 0.6641, 0.0103], ["O", 0.401, 0.3183, 0.7094], ["Ga", 0.9933, 0.8017, 0.6915], ["O", 0.9061, 0.2812, 0.0444], ["O", 0.3637, 0.5044, 0.905], ["O", 0.23, 0.0515, 0.252], ["Ga", 0.1227, 0.7988, 0.9536], ["O", 0.6593, 0.3144, 0.8098], ["O", 0.5019, 0.9834, 0.9784], ["O", 0.3071, 0.2752, 0.2051], ["Y", 0.233, 0.5993, 0.769], ["O", 0.5248, 0.6504, 0.3834], ["Ga", 0.0426, 0.4594, 0.6348], ["O", 0.1028, 0.7407, 0.7928], ["O", 0.4155, 0.7854, 0.2047], ["Ga", 0.4635, 0.4278, 0.6107], ["O", 0.0661, 0.7804, 0.5423], ["O", 0.9803, 0.1773, 0.8546], ["O", 0.5269, 0.8981, 0.4719], ["Y", 0.8323, 0.0831, 0.3843], ["Y", 0.3611, 0.1401, 0.6206], ["Ga", 0.6073, 0.9733, 0.6011], ["Ga", 0.2233, 0.8206, 0.5621], ["O", 0.3169, 0.7525, 0.4435], ["O", 0.6721, 0.1828, 0.4408], ["O", 0.4308, 0.1261, 0.4207], ["Y", 0.3414, 0.072, 0.0633], ["O", 0.8624, 0.254, 0.2987], ["Ga", 0.3048, 0.1871, 0.3391], ["Y", 0.9222, 0.4274, 0.3808], ["O", 0.6822, 0.9869, 0.2845], ["O", 0.9633, 0.046, 0.1649], ["O", 0.1926, 0.1764, 0.7197], ["O", 0.1086, 0.399, 0.0142], ["O", 0.0799, 0.3895, 0.2656], ["O", 0.1938, 0.1685, 0.9896], ["O", 0.7653, 0.0143, 0.8024], ["O", 0.4852, 0.7243, 0.9359], ["Y", 0.0757, 0.2463, 0.1351], ["Ga", 0.568, 0.1252, 0.323], ["O", 0.6618, 0.583, 0.834], ["O", 0.3147, 0.7717, 0.6889], ["O", 0.5601, 0.8618, 0.7186], ["O", 0.4768, 0.4931, 0.1699], ["Y", 0.7475, 0.2991, 0.1519], ["O", 0.0028, 0.9701, 0.6917], ["Ga", 0.0113, 0.7505, 0.3829], ["Y", 0.8922, 0.8334, 0.1403], ["O", 0.0299, 0.5935, 0.3485], ["Y", 0.0764, 0.1667, 0.5617], ["O", 0.8746, 0.8248, 0.3499], ["O", 0.2447, 0.9166, 0.9513], ["O", 0.4447, 0.5735, 0.6933], ["Y", 0.56, 0.1551, 0.8776], ["Y", 0.5705, 0.4618, 0.3586], ["O", 0.4015, 0.4451, 0.4586], ["O", 0.6704, 0.6984, 0.555], ["Ga", 0.0772, 0.9925, 0.2738], ["O", 0.0483, 0.3493, 0.5101], ["Y", 0.3695, 0.6262, 0.0725], ["O", 0.2639, 0.9765, 0.5301], ["O", 0.6969, 0.7337, 0.1915], ["O", 0.6233, 0.4285, 0.5656], ["O", 0.5652, 0.2801, 0.2432], ["O", 0.3767, 0.0743, 0.8073], ["Y", 0.8537, 0.0822, 0.9799], ["Ga", 0.8559, 0.0281, 0.6707], ["Y", 0.4811, 0.7248, 0.5712], ["Ga", 0.4453, 0.3338, 0.1398], ["O", 0.1792, 0.5468, 0.5902], ["Ga", 0.3797, 0.6668, 0.3183], ["Y", 0.6911, 0.8, 0.3908], ["O", 0.7108, 0.465, 0.0507], ["O", 0.2371, 0.2431, 0.471], ["O", 0.0226, 0.054, 0.4115], ["Y", 0.0863, 0.556, 0.1515], ["Ga", 0.9884, 0.3471, 0.8981], ["O", 0.086, 0.8289, 0.2553], ["Y", 0.2089, 0.4436, 0.4172], ["O", 0.9987, 0.8929, 0.9715], ["O", 0.4674, 0.0336, 0.2136]]}, "run_times": ["r²SCAN and HSE06 on the channel's crystal in our DFT code (8 atoms): 44 s on 16 vCPUs (Intel Xeon).", "melt, quench and vibrations of the glass with PET-MAD, 6 runs (105 atoms): 2,072 to 2,583 s each on 4 vCPUs (AMD EPYC).", "r²SCAN relaxation of the glass in our DFT code, 6 runs (105 atoms): 153 to 570 s each on 16 vCPUs (AMD EPYC, Intel Xeon).", "levels of the glass in our DFT code, once with HSE06 and twice with dielectric-dependent PBE0, 6 runs (105 atoms): 259 to 563 s each on 16 vCPUs (AMD EPYC, Intel Xeon).", "melt and quench of the insulator on the channel with PET-MAD, 10 runs (234 atoms): 1,064 to 2,291 s each on 16 vCPUs (AMD EPYC).", "r²SCAN relaxation of the stack in our DFT code, 10 runs (234 atoms): 254 to 407 s each on 16 vCPUs (AMD EPYC, Intel Xeon)."]}